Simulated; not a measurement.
{"formula": "Sc9Mg3O2", "space_group": "P-3m1", "property": "surface energy and work function", "of": {"face": "(0 0 0 1)", "termination": "Sc3Mg, with O at 1.34 Å beneath it as cut"}, "method": {"name": "r²SCAN on a slab", "program": "dft", "known_error": "In our r²SCAN tests on four faces of Fe and Ni, work functions were 0.25 to 1.0 eV too low, and Fe's mean surface energy matched measurement; other magnets' are untested."}, "notes": ["The slab was started in the crystal's magnetic order, and no other was tried at the face.", "The surface stress is rough: in our test on one face of a metal, it went from 0.8 to 1.9 N/m with the mesh and the thickness.", "The cut breaks 16.9 Sc–Mg (3.20 Å) and 16.9 Sc–Sc (3.30 Å) bonds per nm², for the two new faces together.", "The slab is bare and stoichiometric. A learned potential (PET-OMat) chose its cut and starting positions, from which r²SCAN relaxed it. A reconstruction may have been missed, and no other thickness was tried."], "caution": "The crystal's structure or ground state is in some doubt; see the notes after the results.", "structure": {"cell": {"a": 6.397, "c": 7.84}, "sites": [["Sc", "3e", 0.5, 0, 0], ["Sc", "6i", 0.1698, 0.8302, 0.3275], ["Mg", "1a", 0, 0, 0], ["Mg", "2d", "1/3", "2/3", 0.6643], ["O", "2d", "1/3", "2/3", 0.1584]], "relaxed_in": "r²SCAN", "starting_structure": "a calculated one from the Alexandria database", "slab": {"atoms": 28, "thickness_A": 15.7, "surface_cell": {"a": 6.4, "b": 6.4, "gamma": 120.0}}}, "values": {"surface_energy_J_per_m2": 1.2, "work_function_eV": 3.92, "tensile_surface_stress_averaged_over_directions_N_per_m": 0.7, "outer_atoms_move_out_from_slab_middle_A": {"Sc": 0.01, "Mg": 0.02}}, "ground_state": {"method": "r²SCAN", "program": "dft", "energy_above_hull_meV_per_atom": 36, "magnetic_order": "ferromagnetic", "kind_of_order_is_decided_in_this_method": false}, "notes_on_the_results": {"notes": ["The remaining notes are on the crystal's structure and ground state.", "The magnetic order is undecided, since the lowest states are too close to rank with confidence. DFT often gives a metal weak moments that the real one lacks, so this one's may not be real."]}, "run_times": {"this_property": ["The learned potential PET-OMat, first guess at the structure, which DFT may not use (14 atoms): 10 s on 4 vCPUs (AMD EPYC).", "The learned potential PET-OMat, screening and relaxations of candidate slabs, 3 runs (at most 96 atoms): from 60 s (1 face) to 3.5 min (13 faces) on 16 vCPUs (AMD EPYC), summing to 6.0 min.", "r²SCAN relaxation in a fixed cell, 4 runs (spin-polarised, cell with vacuum): from 63 s (28 atoms, 36 k-points, 4 steps) to 6.9 min (56 atoms, 18 k-points, 6 steps) on 16 vCPUs (AMD EPYC), summing to 17 min.", "r²SCAN single point, 9 runs (spin-polarised): from 74 s (28 atoms, 81 k-points, cell with vacuum) to 5.4 min (42 atoms, 81 k-points, cell with vacuum) on 16 vCPUs, summing to 33 min.", "r²SCAN single point, 2 runs (14 atoms, 9×9×9 k-mesh, spin-polarised): 93 s to 1.8 min each on 4 vCPUs.", "r²SCAN single point (14 atoms, 1,215 k-points, spin-polarised): 11 s on one H100 GPU.", "Together these used 15 vCPU-hours and 11 s of an H100.", "These runs were for 4 cuts of its faces together."]}}